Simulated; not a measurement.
{"formula": "Nd3MnBi5", "space_group": "P6_3/mcm", "property": "magnetic moments under pressure", "method": {"name": "r²SCAN+rVV10, from cells of slightly less and more volume with the shape and atoms relaxed, at 0 K", "program": "our DFT code", "known_error": "In our tests of r²SCAN on three strongly magnetic metals, the net moment's fall with pressure was within 12% of the measured one in two of them, but three times too small in YFe₂, and in 29 crystals whose d ln m/d ln V was 1 or more, another meta-GGA found no magnetic order in half, and typically differed by a factor of two in the rest; none of those tests used our PAW files with 4f in the core."}, "notes": ["The values leave out spin–orbit coupling.", "The remaining notes are on the crystal's structure and ground state.", "Nd is calculated as trivalent, with its 4f electrons held in the core, so their moment and levels are left out. Its PAW file is pslibrary's, regenerated with an added f projector that was set by agreement with VASP.", "The ground state's values with spin–orbit coupling are our DFT code's without it, plus the changes that VASP finds in r²SCAN, since our DFT code can't add it with our PAW files that hold 4f electrons in the core.", "r²SCAN+rVV10 can give a metal moments that are too large, or that the real one lacks, and can choose the wrong order."], "values": {"log_moment_slope_with_log_volume": 0.44, "hydrostatic_bulk_modulus_GPa": 59.3}, "structure": {"cell": {"a": 9.62, "c": 6.438}, "sites": [["Nd", "6g", 0.3787, 0, 0.25], ["Mn", "2b", 0, 0, 0], ["Bi", "4d", "1/3", "2/3", 0], ["Bi", "6g", 0.7431, 0, 0.25]], "relaxed_in": "r²SCAN+rVV10", "starting_structure": "a measured one from the Crystallography Open Database"}, "ground_state": {"method": "r²SCAN+rVV10", "program": "our DFT code", "energy_above_hull_meV_per_atom": 76, "magnetic_order_without_4f_moments": "ferromagnetic"}, "notes_on_the_results": {"notes": ["With 2% less and more volume (steps of 0.02 in ln V), and the shape and atoms relaxed, in the same magnetic order, the pressure changes by +1.24 and −1.13 GPa, which is a bulk modulus of 59.3 GPa. Each 1% of volume changes a by 0.32% and c by 0.35%.", "The integral of the spin density's size, which is 0.56 μB per atom, changes by −0.86% when squeezed and by +0.88% when stretched, so d ln m/d ln V is 0.44. The net moment changes by +0.007 and −0.010 μB per formula unit.", "The remaining notes are on the crystal's structure and ground state.", "Spin–orbit coupling takes the ground state's density of states at the Fermi level from 0.37 to 0.45 per eV per atom."]}, "run_times": {"this_property": ["Our DFT code, r²SCAN+rVV10 relaxation in a fixed cell, 5 runs (18 atoms, 200 k-points, spin-polarised): from 31 s (3 steps) to 66 s (2 steps) on 16 vCPUs, summing to 4.3 min."]}}